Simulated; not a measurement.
{"formula": "MgZn2In", "space_group": "Amm2", "property": "relaxed structure and formation energy", "method": {"name": "r²SCAN", "program": "dft", "known_error": "On alloys and other crystals with few anions or none in our tests, it missed measured formation enthalpies by 0.05 eV per atom and volumes by 1.5% on average. Its competing phases and elements may have used any of our builds. Put on one zero, their energies agreed within 0.13 meV per atom in nine of ten, but about one magnetic run in fifty ended in another state."}, "notes": ["A learned potential took the relaxation's first steps, and DFT finished it. No distortion of lower symmetry was looked for, except any that an order of spins or orbitals brings, so the crystal may be unstable against one.", "The hull is built from a list of measured and predicted phases of these elements, in the same method. Most of those were relaxed by a learned potential and then loosely by DFT, which in a few left the potential's cell as it was.", "The states at the Fermi level are averaged over about 0.1 eV.", "A label such as Zn1 counts that element's sites, in the structure's order.", "The formation energy is relative to hcp Mg, hcp Zn and tetragonal In.", "Our list of phases has no other structure of this formula, so none was compared."], "structure": {"cell": {"a": 4.256, "b": 3.504, "c": 10.16}, "sites": [["Mg", "2a", 0, 0, 0], ["Zn", "2a", 0, 0, 0.2747], ["Zn", "2b", 0.5, 0, 0.4117], ["In", "2b", 0.5, 0, 0.6824]], "relaxed_in": "r²SCAN", "before_relaxation": {"source": "a calculated one from the Alexandria database", "space_group": "Amm2", "cell": {"a": 4.304, "b": 3.514, "c": 10.41}, "sites": [["Mg", "2a", 0, 0, 0], ["Zn", "2a", 0, 0, 0.274], ["Zn", "2b", 0.5, 0, 0.4112], ["In", "2b", 0.5, 0, 0.6792]]}}, "values": {"formation_energy_eV_per_atom": -0.025, "energy_above_hull_meV_per_atom": 99, "cohesive_energy_eV_per_atom": 1.79, "band_gap_eV": 0.0, "states_at_fermi_level_per_eV_per_atom": 0.27, "unenhanced_sommerfeld_coefficient_mJ_per_K2_per_mol_of_atoms": 0.64, "density_g_per_cm3": 5.92, "volume_Å3_per_atom": 18.94, "magnetic_order": "none", "dimensions_of_bonding": 3, "is_polar": true, "nearest_neighbours_Å": {"Zn–Zn": 2.54, "Zn–In": 2.75, "Mg–Zn": 2.79}, "neighbours": {"Mg": "7 Zn (1 at 2.79, 2 at 2.88 and 4 at 2.90 Å) and 4 In at 3.32 Å", "Zn1": "2 Zn at 2.54 Å, 3 Mg (1 at 2.79 and 2 at 2.88 Å) and 4 In at 2.91 Å", "Zn2": "2 Zn at 2.54 Å, 3 In (1 at 2.75 and 2 at 2.92 Å) and 4 Mg at 2.90 Å", "In": "7 Zn (1 at 2.75, 4 at 2.91 and 2 at 2.92 Å) and 4 Mg at 3.32 Å"}, "shortest_distances_of_other_pairs_Å": {"Mg–Mg": 3.5, "In–In": 3.5}, "lowest_mixture_of_other_formulas": [{"formula": "MgZn2", "space_group": "P6_3/mmc", "share_of_atoms": 0.75, "formation_energy_eV_per_atom": -0.165, "structure_is_from": "the Materials Project"}, {"formula": "In", "share_of_atoms": 0.25}], "energy_above_that_mixture_meV_per_atom": 99}, "notes_on_the_results": {"notes": ["No lower state came from starting with parallel spins."]}, "run_times": {"relaxation_and_ground_state": ["The learned potential PET-MAD, first guess at the structure, which DFT may not use (4 atoms): 11 s on 4 vCPUs (AMD EPYC).", "r²SCAN single point, 4 runs (4 atoms): from 10 s (420 k-points, light settings) to 21 s (420 k-points, spin-polarised, light settings) on 4 vCPUs (Intel Xeon), summing to 59 s.", "r²SCAN relaxation (4 atoms, 480 k-points, 5 steps): 18 s on 4 vCPUs (Intel Xeon).", "r²SCAN relaxation (4 atoms, 3,000 k-points, 10 steps): 42 s on 16 vCPUs (Intel Xeon).", "r²SCAN single point with band energies (4 atoms, 576 k-points, bands at 490 k-points): 30 s on 4 vCPUs (Intel Xeon).", "Together these used 19 vCPU-minutes."]}}